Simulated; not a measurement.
{"material": "amorphous SiO₂/largely crystalline HfO₂ with an oxide layer of 50% Mg and 50% W", "family": "dipole layers between amorphous silica and largely crystalline hafnia", "design": {"dopant": "Mg", "codopant": "W", "share": 50}, "added_cations_1e14_per_cm2": {"Mg": 3.63, "W": 3.63}, "method": "Learned potentials made this structure. NEP89 quenched the two films, and PET-MAD relaxed them, and then, with every mass set to 25 u, melted the middle of the stack at 5000 K, held it at 3200 K for 4.5 ps, cooled it to 1400 K in 9 ps and then to 100 K, and relaxed it. r²SCAN at 500 eV (PAW, Γ point, dipole correction) then relaxed it for up to 12 steps, towards 0.12 eV/Å. Atoms tagged 0 stayed where the potentials put them, and those tagged 2 moved as one body. The undoped stacks' and crystalline oxides' values were calculated beforehand in the DFT code, with the same PAW files. A threshold shift is the vacuum step of a blank, which is the same stack with a layer of HfO₂, less this stack's.", "check_against_measurements": "This method missed its check: for six elements, differences between mean shifts were 0.32 V off, where 0.25 was allowed and predicting no change gives 0.44. That supports a large change's direction, and not its size. The other quantities are unchecked. No measured shift was compared for W.", "limits": "There is no silicon channel, gate metal or fixed charge, and the layer was put at the interface by hand. The potentials have no explicit long-range electrostatics. PET-MAD's energies favour large dipoles more than r²SCAN's do, so it probably exaggerates differences between layers. The slab's free faces can set its gap. The melt's height is fixed by an assumed volume for each oxide, which the added thickness mostly repeats.", "note": "This is one small glass. Its step scatters from glass to glass by 0.6 to 1.2 V, depending on the layer, so only the mean of many is a prediction. A state's shares are as the DFT code divides it among the atoms, and another division would give other shares.", "zero_of_the_shifts": "The blank only adds HfO₂ to HfO₂, which should shift nothing, yet its vacuum step lies 0.26 ± 0.05 V from that of the stack with no layer, for an unknown cause. So the zero of these shifts is unsure by about that much, and those from the blank were mostly more negative than the measured ones. This layer's mean shift is negative from the blank and positive from the stack with no layer, so the calculation doesn't show which way it moves a threshold.", "threshold_shift_of_all_cells_V": {"mean": -0.218, "standard_error": 0.084, "cells": 128, "mean_from_the_stack_with_no_layer": 0.047}, "r2SCAN": {"vacuum_step_hafnia_less_silica_eV": -0.221, "slab_gap_eV": 2.476, "highest_filled_state_shares": {"Si": 0.0, "O": 0.95, "Hf": 0.05, "W": 0.0, "Mg": 0.0}, "lowest_empty_state_shares": {"Si": 0.0, "O": 0.38, "Hf": 0.03, "W": 0.57, "Mg": 0.01}, "threshold_shift_V": -1.696, "largest_force_left_eV_per_angstrom": 0.06, "dopants": {"Mg": {"effective_coordination_number": 4.97, "oxygen_bond_angstrom": 2.064, "share_of_its_oxygens_on_Si": 0.25, "share_of_its_oxygens_on_Hf": 0.62}, "W": {"effective_coordination_number": 4.42, "oxygen_bond_angstrom": 1.827, "share_of_its_oxygens_on_Si": 0.11, "share_of_its_oxygens_on_Hf": 0.56}}, "Si_O_Si_bridges": 45, "oxygens_on_one_Si": 6, "O_O_bonds": 0}, "structure_from_the_learned_potentials": {"cell_angstrom": [10.5, 10.5, 29.0], "elements": "Si Si O O Si O Si O O O O O Si O O O Si O O O O Si O O Si O O O O O Si O O O O O O Si O O Si O O O Si O O O O O O Si O Si O O O Si O Si Si O Si Si Si Si Si O Si O Si O O O O Hf O Hf O O Hf O O Hf Hf Hf O Hf Hf O Hf O O O O O O O O Hf Hf O O O Hf Hf O Hf O O O O O Hf O O Hf Hf O O O Hf O O O O O Hf O O O Hf Hf O O O O Hf Hf Hf O O O O W W O O Mg O Mg O O O O O W O O O Mg O O O Mg O W O", "tags": "111011001010100101001111001110011000111011100111001000000111101000000110222122221111121121111222212122212212221121122211112111211122212211212121111111111111111111111111", "positions_angstrom": [[8.693, 7.559, 11.295], [10.2, 3.464, 11.011], [9.391, 7.74, 9.835], [8.092, 8.083, 7.582], [0.23, 2.891, 8.845], [6.247, 7.223, 9.614], [3.524, 4.917, 7.608], [3.116, 3.634, 6.664], [2.94, 8.973, 10.417], [4.098, 6.416, 5.116], [4.037, 3.205, 11.295], [0.769, 2.7, 5.687], [0.538, 8.62, 13.093], [2.774, 8.664, 6.086], [2.64, 6.227, 7.249], [7.736, 1.628, 9.53], [5.498, 5.743, 5.748], [10.437, 2.026, 10.211], [1.29, 6.825, 5.16], [4.812, 10.078, 5.68], [5.468, 9.631, 9.961], [4.079, 4.698, 10.702], [0.521, 3.937, 12.267], [3.716, 0.837, 10.603], [6.309, 0.128, 5.874], [5.06, 5.32, 7.255], [4.787, 7.838, 11.794], [3.103, 5.373, 11.882], [3.395, 4.748, 9.225], [6.863, 2.955, 7.318], [2.055, 2.389, 6.643], [5.23, 2.134, 9.11], [0.619, 8.482, 14.677], [10.346, 6.828, 7.501], [1.585, 2.335, 8.201], [8.13, 5.674, 8.596], [9.822, 7.75, 12.415], [7.788, 1.851, 11.151], [6.208, 1.828, 11.573], [6.619, 6.899, 5.692], [9.56, 0.497, 13.354], [0.121, 4.326, 9.677], [2.829, 6.121, 14.609], [3.594, 10.123, 8.115], [2.75, 7.057, 5.855], [10.053, 1.923, 14.079], [5.733, 4.905, 10.401], [8.553, 0.815, 12.105], [6.418, 1.572, 5.115], [9.166, 7.465, 5.26], [7.412, 8.57, 11.512], [3.431, 10.082, 6.509], [10.021, 4.987, 5.75], [7.791, 7.989, 5.975], [2.642, 0.963, 6.145], [6.151, 4.342, 5.141], [6.517, 0.387, 7.459], [3.344, 8.6, 11.944], [8.004, 6.06, 11.208], [3.909, 10.033, 9.671], [4.845, 1.98, 10.684], [9.66, 3.036, 7.67], [7.012, 5.816, 9.896], [9.029, 7.041, 8.422], [10.364, 6.546, 5.89], [6.956, 3.012, 5.684], [6.589, 1.735, 8.345], [8.534, 3.008, 5.288], [9.867, 3.431, 6.095], [8.609, 3.291, 11.525], [5.988, 8.327, 10.765], [7.341, 9.453, 5.422], [6.005, 7.299, 23.879], [8.397, 9.048, 21.872], [3.197, 0.298, 23.826], [6.344, 0.337, 17.59], [5.676, 2.049, 22.068], [9.814, 0.295, 22.357], [6.004, 0.299, 23.879], [3.147, 9.05, 21.869], [2.936, 5.482, 19.756], [7.034, 3.758, 19.572], [4.337, 3.752, 20.139], [0.167, 0.496, 18.447], [0.965, 2.073, 15.702], [7.148, 9.048, 23.456], [1.83, 7.535, 20.025], [5.486, 3.624, 18.293], [4.563, 7.299, 22.352], [6.428, 4.723, 16.735], [0.342, 7.302, 18.761], [4.341, 2.0, 18.125], [5.182, 9.114, 18.425], [5.676, 5.548, 22.067], [3.147, 2.05, 21.87], [0.755, 0.295, 23.882], [3.147, 5.552, 21.87], [6.796, 2.272, 17.253], [8.445, 3.8, 23.831], [0.322, 3.791, 18.533], [1.9, 5.546, 23.457], [6.004, 3.8, 23.881], [0.425, 9.047, 22.069], [9.472, 7.014, 20.14], [7.15, 5.548, 23.457], [1.9, 2.046, 23.457], [9.366, 2.213, 18.171], [7.149, 2.048, 23.457], [0.755, 3.797, 23.885], [3.195, 3.798, 23.825], [7.859, 9.843, 16.966], [9.165, 5.171, 17.98], [8.396, 2.05, 21.873], [8.176, 5.499, 19.745], [8.343, 4.595, 15.058], [3.196, 7.299, 23.828], [9.812, 7.296, 22.357], [4.564, 3.8, 22.353], [0.137, 0.37, 16.328], [6.637, 6.611, 18.957], [4.319, 5.4, 18.19], [3.068, 1.924, 19.652], [0.424, 5.546, 22.07], [1.964, 0.05, 19.247], [8.875, 10.002, 14.389], [1.853, 3.626, 19.905], [0.424, 2.047, 22.072], [3.301, 9.042, 19.745], [9.577, 3.87, 20.221], [6.146, 5.987, 13.993], [0.756, 7.296, 23.882], [1.901, 9.045, 23.456], [9.812, 3.796, 22.358], [0.285, 7.231, 16.716], [8.446, 7.299, 23.832], [8.446, 0.297, 23.83], [4.37, 7.216, 20.16], [8.187, 1.99, 19.841], [4.564, 0.3, 22.354], [9.488, 9.026, 16.067], [5.675, 9.049, 22.066], [6.866, 0.668, 19.45], [8.396, 5.551, 21.872], [1.477, 2.15, 17.808], [3.875, 10.326, 14.742], [5.097, 7.265, 18.134], [4.201, 0.306, 20.31], [2.722, 1.114, 15.107], [9.552, 3.876, 13.649], [10.177, 9.112, 18.153], [8.318, 3.432, 16.804], [1.372, 5.53, 18.414], [5.392, 0.236, 15.533], [0.026, 3.73, 16.307], [3.236, 7.692, 17.869], [5.735, 7.189, 16.448], [2.003, 5.04, 13.501], [8.344, 7.194, 15.621], [3.798, 9.871, 12.942], [1.983, 7.992, 12.559], [2.027, 7.504, 15.874], [2.184, 3.502, 14.331], [9.712, 0.621, 20.2], [0.348, 5.529, 14.102], [9.944, 5.674, 15.969], [3.341, 8.907, 15.546], [6.999, 5.94, 15.464], [0.364, 10.201, 12.705]]}, "structure_after_r2SCAN": {"cell_angstrom": [10.5, 10.5, 29.0], "elements": "Si Si O O Si O Si O O O O O Si O O O Si O O O O Si O O Si O O O O O Si O O O O O O Si O O Si O O O Si O O O O O O Si O Si O O O Si O Si Si O Si Si Si Si Si O Si O Si O O O O Hf O Hf O O Hf O O Hf Hf Hf O Hf Hf O Hf O O O O O O O O Hf Hf O O O Hf Hf O Hf O O O O O Hf O O Hf Hf O O O Hf O O O O O Hf O O O Hf Hf O O O O Hf Hf Hf O O O O W W O O Mg O Mg O O O O O W O O O Mg O O O Mg O W O", "tags": "111011001010100101001111001110011000111011100111001000000111101000000110222122221111121121111222212122212212221121122211112111211122212211212121111111111111111111111111", "positions_angstrom": [[8.652, 7.43, 11.294], [10.201, 3.304, 11.025], [9.364, 7.704, 9.851], [8.092, 8.083, 7.582], [0.22, 2.847, 8.844], [6.234, 7.157, 9.554], [3.524, 4.917, 7.608], [3.116, 3.634, 6.664], [2.911, 8.863, 10.342], [4.098, 6.416, 5.116], [4.056, 3.125, 11.282], [0.769, 2.7, 5.687], [0.529, 8.389, 13.024], [2.774, 8.664, 6.086], [2.64, 6.227, 7.249], [7.737, 1.608, 9.508], [5.498, 5.743, 5.748], [10.423, 1.91, 10.154], [1.29, 6.825, 5.16], [4.812, 10.078, 5.68], [5.441, 9.545, 9.975], [4.075, 4.615, 10.682], [0.586, 3.673, 12.264], [3.699, 0.76, 10.598], [6.309, 0.128, 5.874], [5.06, 5.32, 7.255], [4.739, 7.634, 11.686], [3.091, 5.266, 11.843], [3.378, 4.696, 9.207], [6.863, 2.955, 7.318], [2.055, 2.389, 6.643], [5.218, 2.087, 9.103], [0.64, 8.263, 14.603], [10.346, 6.828, 7.501], [1.585, 2.335, 8.201], [8.13, 5.674, 8.596], [9.788, 7.515, 12.411], [7.785, 1.727, 11.139], [6.203, 1.703, 11.553], [6.619, 6.899, 5.692], [9.536, 0.232, 13.24], [0.089, 4.24, 9.731], [2.853, 5.914, 14.578], [3.594, 10.123, 8.115], [2.75, 7.057, 5.855], [10.054, 1.627, 13.976], [5.719, 4.819, 10.331], [8.54, 0.611, 11.999], [6.418, 1.572, 5.115], [9.166, 7.465, 5.26], [7.365, 8.432, 11.523], [3.431, 10.082, 6.509], [10.021, 4.987, 5.75], [7.791, 7.989, 5.975], [2.642, 0.963, 6.145], [6.151, 4.342, 5.141], [6.517, 0.387, 7.459], [3.3, 8.393, 11.845], [7.963, 5.945, 11.167], [3.887, 9.958, 9.67], [4.84, 1.891, 10.674], [9.66, 3.036, 7.67], [6.987, 5.748, 9.851], [9.029, 7.041, 8.422], [10.364, 6.546, 5.89], [6.956, 3.012, 5.684], [6.589, 1.735, 8.345], [8.534, 3.008, 5.288], [9.867, 3.431, 6.095], [8.627, 3.13, 11.571], [5.958, 8.216, 10.738], [7.341, 9.453, 5.422], [5.926, 6.93, 23.685], [8.319, 8.679, 21.678], [3.119, -0.071, 23.632], [6.273, -0.033, 17.467], [5.597, 1.68, 21.874], [9.736, -0.074, 22.163], [5.926, -0.07, 23.685], [3.069, 8.681, 21.676], [2.836, 5.13, 19.581], [6.933, 3.411, 19.406], [4.251, 3.392, 19.926], [0.101, 0.146, 18.296], [0.955, 1.736, 15.603], [7.07, 8.679, 23.262], [1.77, 7.168, 19.882], [5.409, 3.273, 18.095], [4.484, 6.93, 22.158], [6.277, 4.321, 16.47], [0.282, 6.996, 18.621], [4.282, 1.636, 17.932], [5.104, 8.747, 18.216], [5.597, 5.179, 21.873], [3.068, 1.681, 21.676], [0.677, -0.074, 23.688], [3.068, 5.183, 21.676], [6.762, 1.913, 17.161], [8.367, 3.431, 23.637], [0.245, 3.445, 18.373], [1.822, 5.177, 23.263], [5.926, 3.431, 23.687], [0.347, 8.678, 21.875], [9.396, 6.64, 19.947], [7.071, 5.179, 23.264], [1.822, 1.677, 23.263], [9.315, 1.863, 17.988], [7.071, 1.679, 23.264], [0.676, 3.428, 23.691], [3.117, 3.43, 23.631], [7.787, 9.511, 16.801], [9.047, 4.778, 17.787], [8.318, 1.681, 21.679], [8.089, 5.135, 19.563], [8.314, 4.285, 14.937], [3.118, 6.93, 23.634], [9.734, 6.927, 22.164], [4.485, 3.431, 22.159], [0.085, 0.051, 16.188], [6.562, 6.238, 18.726], [4.215, 5.062, 17.994], [3.003, 1.569, 19.464], [0.346, 5.178, 21.876], [1.893, -0.319, 19.076], [8.842, 9.709, 14.242], [1.77, 3.283, 19.738], [0.346, 1.678, 21.878], [3.23, 8.693, 19.571], [9.491, 3.512, 20.032], [6.134, 5.643, 13.784], [0.678, 6.927, 23.688], [1.823, 8.676, 23.262], [9.734, 3.427, 22.164], [0.22, 6.917, 16.575], [8.367, 6.93, 23.638], [8.368, -0.072, 23.636], [4.304, 6.854, 19.955], [8.103, 1.643, 19.649], [4.486, -0.069, 22.16], [9.423, 8.698, 15.921], [5.597, 8.68, 21.872], [6.83, 0.262, 19.31], [8.318, 5.182, 21.678], [1.434, 1.808, 17.676], [3.872, 10.074, 14.629], [5.004, 6.895, 17.95], [4.139, -0.049, 20.102], [2.734, 0.87, 15.016], [9.631, 3.587, 13.664], [10.075, 8.781, 18.0], [8.26, 3.063, 16.623], [1.26, 5.199, 18.258], [5.418, -0.04, 15.362], [-0.004, 3.401, 16.127], [3.122, 7.363, 17.689], [5.626, 6.808, 16.253], [2.023, 4.829, 13.479], [8.243, 6.874, 15.5], [3.772, 9.658, 12.83], [1.952, 7.765, 12.448], [2.017, 7.248, 15.837], [2.231, 3.297, 14.308], [9.639, 0.282, 20.019], [0.365, 5.303, 14.055], [9.867, 5.358, 15.883], [3.321, 8.671, 15.444], [6.921, 5.592, 15.292], [0.341, 9.951, 12.583]]}, "run_times": ["melt and quench of 2 cells with the learned potential PET-MAD, 64 runs (168 atoms): 2,163 to 6,279 s each on 4 vCPUs (AMD EPYC, Intel Xeon).", "r²SCAN relaxation, 128 runs (168 atoms): 108 to 1,215 s each on 16 vCPUs (AMD EPYC, Intel Xeon).", "HSE06 single point, 4 runs (168 atoms): 489 to 774 s each on 16 vCPUs (AMD EPYC)."]}